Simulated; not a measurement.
{"formula": "YbZn11", "space_group": "I4_1/amd", "property": "electric field gradients and quadrupole couplings", "method": {"name": "r²SCAN", "program": "dft", "known_error": "In our tests on 74 crystals, 83 quadrupole couplings of various elements lay typically 10% from the measured ones, and within 25% four times in five, though small ones can be far off."}, "notes": ["The gradients are for atoms at rest. Vzz is the tensor's principal value of largest size. A coupling is the size of eQVzz/h, for the isotope's tabulated quadrupole moment Q (Stone, IAEA, INDC(NDS)-0833, 2021). A site's number counts its element's sites in the structure's order.", "Spin–orbit coupling is left out, which can move the gradients at and beside Yb. In our tests it moved some heavy elements' by next to nothing, and Bi's in Bi₂Se₃ by over half.", "The remaining notes are on the crystal's structure and ground state.", "r²SCAN binds trivalent Yb too weakly, by about 0.6 eV for each Yb atom beyond its usual error, and divalent YbCl₂ by 0.4, in our tests against measurement. It also puts Yb's filled 4f levels too high, which narrows the gap of a compound of divalent Yb or closes it."], "caution": "Some of these results are doubtful; see the notes after them.", "structure": {"origin_choice": 2, "cell": {"a": 10.46, "c": 6.702}, "sites": [["Yb", "4a", 0, 0.75, 0.125], ["Zn", "4b", 0, 0.25, 0.375], ["Zn", "8d", 0, 0, 0.5], ["Zn", "32i", 0.1212, 0.0447, 0.1777]], "relaxed_in": "r²SCAN", "starting_structure": "a calculated one from the Materials Project"}, "values": {"sites": {"Yb": {"Vzz_1e21_V_per_m2": null}, "Zn1": {"Vzz_1e21_V_per_m2": -0.75, "asymmetry": 0.0, "Vzz_axis": "along c", "isotope": "67Zn", "quadrupole_coupling_size_MHz": 2.22, "highest_NQR_line_MHz": 0.667}, "Zn2": {"Vzz_1e21_V_per_m2": 3.35, "asymmetry": 0.59, "Vzz_axis": "towards a neighbouring Zn", "isotope": "67Zn", "quadrupole_coupling_size_MHz": 9.87, "highest_NQR_line_MHz": 2.79}, "Zn3": {"Vzz_1e21_V_per_m2": -1.93, "asymmetry": 0.81, "Vzz_axis": "towards a neighbouring Zn", "isotope": "67Zn", "quadrupole_coupling_size_MHz": 5.68, "highest_NQR_line_MHz": 1.55}}}, "ground_state": {"method": "r²SCAN", "program": "dft", "energy_above_hull_meV_per_atom": 0, "magnetic_order": "none"}, "notes_on_the_results": {"notes": ["In 10²¹ V/m², Vzz comes out as −1.51 (asymmetry 0.00) at Yb. That isn't given as a value, since the f shell may be partly filled, and this calculation can't be relied on for which of its orbitals are filled.", "Where the asymmetry is near 1, Vzz's sign and axis say little.", "The remaining notes are on the crystal's structure and ground state.", "Spin–orbit coupling takes the ground state's density of states at the Fermi level from 0.21 to 0.34 per eV per atom."]}, "run_times": {"this_property": ["r²SCAN single point with electric field gradients, 2 runs (24 atoms): 25 s (256 k-points) and 46 s (500 k-points) on 16 vCPUs (AMD EPYC)."]}}